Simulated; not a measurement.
{"title": "Al(CH₃)₂* → AlCH₃* + CH₃(g), at a surface As atom at the trench's edge on GaAs(001)-β2(2×4)", "sort": "desorption of a radical", "process": "epitaxy on GaAs from the vapour, or its doping, pretreatment or contamination", "equation": "Al(CH₃)₂* → AlCH₃* + CH₃(g)", "surface": "GaAs(001)-β2(2×4): two As dimers on top and one in a trench. It is clean but for the reacting site. The site is a threefold atom at the trench's edge and the dimer atom that it bears (Ga and As), of which the first bears CH₃ and the second Al(CH₃)₂. The step takes place at the second of those two atoms. In the equation, * marks a group on the surface.", "series": [{"series": "desorption of a radical, as the reaction changes (crystal: GaAs; face: (001)-β2(2×4); cover of the other sites: none; other atom's group: CH₃; at a surface As atom at the trench's edge)", "what_changes": "the reaction", "here": "Al(CH₃)₂* → AlCH₃* + CH₃(g)"}], "method": {"slab": "The slab has 7 atomic layers, and was built at the bulk's r²SCAN+rVV10 lattice constants. Its lowest two layers are held, as is the underside's ending of H on three dangling bonds in four. The top's reconstruction and cover were chosen, and weren't tested against others. For this record DFT relaxed all but the 56 held atoms of the slab's 137 (AlGa₄₄As₅₆C₃H₃₃), in a periodic cell of 15.97 by 15.97 Å at 90° (2.55 nm²) that is 27.5 Å high.", "dft": "Plane-wave PAW DFT in our DFT code, with a cutoff of 510 eV (around which the plane waves fade out), the single k-point (0.25, 0.25), Gaussian smearing of 0.02 eV and a dipole correction. Each gas is one molecule in a box, at the same cutoff. Structures were converged on r²SCAN+rVV10's own forces, to 0.03 eV/Å unless a doubt says otherwise, by our optimiser, in which a learned potential only chooses the next point. Each energy is then a single point with a search for lower electronic states, magnetic ones included. The values in HSE06-D3(BJ), rev-vdW-DF2, RPBE and ωB97M-V are such single points on r²SCAN+rVV10's structures, and not those methods' own minima or saddles. RPBE has no dispersion term, so can put a state that dispersion binds, as it does a large adsorbed molecule, far too high.", "search": "Where a state's sites or forms were searched, that was done with the potential PET-MAD (PET-MAD-S 1.6, learned from r²SCAN without spin), with D3(BJ) added. DFT relaxed the lowest few, and its lowest is given, passing over any that were seen to have split or swapped atoms. A lower form may exist.", "warnings": "The optimiser's points go through the program's interface for dynamics, which can warn of a trajectory's energy whenever the search jumps to an unrelated structure. A real change of electronic state at a given structure shows against its single point, and is then listed as a doubt."}, "known_errors": ["Too few measurements were found to check this sort of step. Against the measured barrier to methyl's desorption from GaAs(001), whose face and coverage needn't be ours, r²SCAN+rVV10 was 0.37 eV too low (19% of its size). On the same structures the error was 0.26 eV (13%) in HSE06-D3(BJ), 0.36 eV (18%) in rev-vdW-DF2, 0.74 eV (38%) in RPBE.", "On our structures, mostly of non-metals, VASP's single points repeated 133 of r²SCAN+rVV10's barriers to 0.008 eV on average (1% of their mean size), and 159 reaction energies to 0.012 eV (1%). A finer k-mesh moved such values by under 0.01 eV on average (under 1%), and by 0.17 eV at most.", "Energies are electronic ones, extrapolated to no smearing, with no zero-point, thermal or entropy terms and no spin–orbit coupling. They hold for this slab and coverage, and the slab's size wasn't varied for this case."], "doubts": ["Some of these results are doubtful; see the notes after them."], "values": [{"quantity": "desorption energy", "definition": "The energy that it takes to break the Al–C bond and carry the radical to the gas, with the surface relaxed before and after. No path between the two was calculated.", "eV": {"r²SCAN+rVV10": 3.19, "HSE06-D3(BJ)": 3.41, "rev-vdW-DF2": 3.17, "RPBE": 2.78}, "agreement": "The slab's 3 methods with dispersion agree on the sign, and span 0.24 eV, or 8% of r²SCAN+rVV10's value. RPBE, without dispersion, has the same sign as r²SCAN+rVV10."}], "states": {"about": "All of these are r²SCAN+rVV10's, unless a key names another method. An atom's number is its place in the cell, and a bonded neighbour is any atom within about 1.3 times the sum of the covalent radii, which at a saddle can be a mere contact. Bader's charges are left out where their basins were doubtful, and on a slab with covalent bonds between like atoms, where their signs can mislead. Löwdin's are on another scale, and are too positive by the electrons that their orbitals miss, as their mean shows. Atoms' moments are Hirshfeld's. A slab's gap and edges are those of the whole thin slab at its k-points, surface states and underside included, so they aren't the material's own. Those points omit Γ, so they can overstate even the slab's gap, and serve only to compare states. Where a molecule has no bound empty level, its LUMO is a state of its box. The dipole is the whole cell's, and is positive where its positive end is on top.", "each": [{"state": "the surface before", "formula": "AlGa₄₄As₅₆C₃H₃₃", "forms_relaxed_by_dft": 2, "bonded_neighbours_Å": {"Al129": "C130 1.95, C134 1.95, As4 2.52, As3 2.70", "C130": "H131 1.09, H132 1.09, H133 1.10, Al129 1.95"}, "loewdin_charges_e": {"Al129": 0.87, "C130": -0.85, "mean of all atoms": 0.03}, "gap_eV": {"r²SCAN+rVV10": 1.54, "HSE06-D3(BJ)": 1.97}, "band_edges_from_the_vacuum_eV": {"r²SCAN+rVV10": {"highest_filled": -5.15, "lowest_empty": -3.61}, "HSE06-D3(BJ)": {"highest_filled": -5.37, "lowest_empty": -3.4}}, "dipole_e_Å": -0.57, "positions_Å": "As3 4.17 6.81 15.52; As4 7.99 6.80 15.41; Al129 6.24 6.18 17.13; C130 6.08 7.49 18.56; H131 6.09 8.52 18.21; H132 5.16 7.34 19.13; H133 6.92 7.37 19.26; C134 6.14 4.24 17.26"}, {"state": "the surface after", "formula": "AlGa₄₄As₅₆C₂H₃₀", "forms_relaxed_by_dft": 2, "bonded_neighbours_Å": {"Al129": "C130 1.94, As4 2.43, As3 2.45, Ga13 2.71"}, "loewdin_charges_e": {"Al129": 0.68, "mean of all atoms": 0.03}, "moments_muB": {"cell": 1.0, "As3": 0.29, "Ga13": 0.15, "Ga12": 0.13}, "gap_eV": {"r²SCAN+rVV10": 0.53, "HSE06-D3(BJ)": 0.82}, "band_edges_from_the_vacuum_eV": {"r²SCAN+rVV10": {"highest_filled": -4.94, "lowest_empty": -4.41}, "HSE06-D3(BJ)": {"highest_filled": -5.09, "lowest_empty": -4.27}}, "dipole_e_Å": -0.48, "positions_Å": "As3 3.56 7.37 16.18; As4 7.76 6.80 15.39; Ga13 5.90 6.08 13.69; Al129 5.65 6.11 16.39; C130 5.61 4.39 17.29"}, {"state": "CH₃ in the gas", "formula": "CH₃", "bonded_neighbours_Å": {"C1": "H4 1.08, H3 1.08, H2 1.08"}, "loewdin_charges_e": {"C1": -0.48, "mean of all atoms": 0.04}, "moments_muB": {"molecule": 1.0, "C1": 0.82}, "homo_lumo_gap_eV": {"r²SCAN+rVV10": 3.84, "HSE06-D3(BJ)": 4.4}}]}, "notes_on_the_results": {"doubts": ["As relaxed, the surface differs from the surface as it was built and described: it has gained 1 As–Al bond.", "As DFT relaxed the state “the surface after”, Ga12–Ga13 formed, and As3–Ga13 parted."]}, "run_times": ["relaxations with the learned potential PET-MAD and D3(BJ), 2 runs (133 to 137 atoms): 77 to 135 s each on 8 vCPUs (AMD EPYC).", "r²SCAN+rVV10 relaxation in our DFT code, with the learned potential PET-MAD choosing the steps, 2 runs (137 atoms): 258 to 1,434 s each on 16 vCPUs (AMD EPYC 9755, Intel Xeon).", "r²SCAN+rVV10 single point in our DFT code, with a search for lower electronic states, 4 runs (133 to 137 atoms): 339 to 643 s each on 16 vCPUs (AMD EPYC, Intel Xeon, Intel Xeon 6975P-C).", "rev-vdW-DF2 single point in our DFT code, with a search for lower electronic states, 2 runs (133 to 137 atoms): 216 to 329 s each on 16 vCPUs (AMD EPYC).", "RPBE single point in our DFT code, with a search for lower electronic states, 2 runs (133 to 137 atoms): 304 to 637 s each on 16 vCPUs (AMD EPYC, Intel Xeon).", "a run of our DFT code that needed more memory, 4 runs (133 to 137 atoms): 446 to 1,686 s each on 16 vCPUs (AMD EPYC, Intel Xeon).", "HSE06-D3(BJ) single point in our DFT code, with a search for lower electronic states, 2 runs (133 to 137 atoms): 1,749 to 1,901 s each on 32 vCPUs (AMD EPYC 9755).", "ωB97M-V single point in our DFT code, with a search for lower electronic states (137 atoms): 5,678 s on 32 vCPUs (AMD EPYC 9755).", "r²SCAN+rVV10 relaxation in our DFT code, with the learned potential PET-MAD choosing the steps, 2 runs (133 atoms): 2,591 to 2,685 s each on 32 vCPUs (AMD EPYC 9755, Intel Xeon).", "r²SCAN+rVV10 relaxation of a molecule in our DFT code, with the learned potential PET-MAD choosing the steps (4 atoms): 38 s on 8 vCPUs (AMD EPYC).", "r²SCAN+rVV10 single point of a molecule in our DFT code, with a search for lower electronic states (4 atoms): 19 s on 8 vCPUs (AMD EPYC).", "rev-vdW-DF2 single point of a molecule in our DFT code, with a search for lower electronic states (4 atoms): 12 s on 8 vCPUs (AMD EPYC).", "RPBE single point of a molecule in our DFT code, with a search for lower electronic states (4 atoms): 8 s on 8 vCPUs (AMD EPYC).", "HSE06-D3(BJ) single point of a molecule in our DFT code, with a search for lower electronic states (4 atoms): 12 s on 8 vCPUs (AMD EPYC).", "ωB97M-V single point of a molecule in our DFT code, with a search for lower electronic states (4 atoms): 27 s on 8 vCPUs (AMD EPYC)."]}